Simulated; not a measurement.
{"formula": "Na2Ni3(PO4)2(OH)2", "space_group": "C2/m", "property": "band gap and magnetic moments under pressure", "method": {"name": "r²SCAN+U (U = 2.4 eV on Ni), from cells of slightly less and more volume with the shape and atoms relaxed, at 0 K", "program": "dft", "known_error": "In our tests of r²SCAN on nine mostly stiff crystals without moments, the gap's dE/d ln V was on average 1.0 eV from the measured one and its dE/dP 7 meV per GPa, though a soft crystal's error per GPa can be many times that, and those tests say nothing of a magnet's slopes."}, "notes": ["The remaining notes are on the crystal's structure and ground state.", "In our tests on oxides of divalent Mn or Ni, the gap in r²SCAN with a U was mostly too narrow, by up to 1.8 eV.", "r²SCAN+U can choose the wrong magnetic order, or give one to a crystal that really has none."], "caution": "Some of these results are doubtful; see the notes after them.", "values": {"gap_slope_with_pressure_meV_per_GPa": 4.5, "gap_slope_with_log_volume_eV": -0.43, "least_direct_gap_slope_with_log_volume_eV": -0.47, "log_moment_slope_with_log_volume": 0.0, "hydrostatic_bulk_modulus_GPa": 96.1}, "structure": {"cell": {"a": 14.238, "b": 5.679, "c": 4.941, "beta": 104.07}, "sites": [["Na", "4i", 0.2325, 0, 0.2863], ["Ni", "2a", 0, 0, 0], ["Ni", "4h", 0, 0.2677, 0.5], ["H", "4i", 0.1426, 0, 0.7534], ["P", "4i", 0.3742, 0, 0.9032], ["O", "4i", 0.0722, 0, 0.7113], ["O", "4i", 0.2639, 0, 0.8059], ["O", "4i", 0.4046, 0, 0.2277], ["O", "8j", 0.0881, 0.2749, 0.2173]], "relaxed_in": "r²SCAN+U (U = 2.4 eV on Ni)", "starting_structure": "a calculated one from the Materials Project"}, "ground_state": {"method": "r²SCAN+U", "program": "dft", "energy_above_hull_meV_per_atom": 0, "band_gap_eV": 4.02, "magnetic_order": "antiferromagnetic"}, "notes_on_the_results": {"notes": ["With 2% less and more volume (steps of 0.02 in ln V), and the shape and atoms relaxed, in the same magnetic order, the pressure changes by +2.04 and −1.80 GPa, which is a bulk modulus of 96.1 GPa. Each 1% of volume changes a by 0.35%, b by 0.34% and c by 0.28%, and the angles too.", "The r²SCAN+U gap changes by +7 meV when squeezed and by −10 meV when stretched, so dE/d ln V is −0.43 eV and dE/dP is 4.5 meV per GPa.", "The least direct gap changes by +8 meV when squeezed and by −11 meV when stretched, so its dE/d ln V is −0.47 eV and its dE/dP is 4.9 meV per GPa.", "The integral of the spin density's size, which is 0.32 μB per atom, changes by 0.00% when squeezed and by 0.00% when stretched, so d ln m/d ln V is 0.00.", "A slope of under 1 eV in the volume is within the method's error, so even its sign is unsure."]}, "run_times": {"this_property": ["r²SCAN+U relaxation in a fixed cell, 11 runs (38 atoms, 120 k-points, spin-polarised): from 85 s (2 steps) to 5.2 min (7 steps) on 16 vCPUs (AMD EPYC), summing to 31 min.", "r²SCAN+U single point with band energies, 3 runs (38 atoms, 120 k-points, bands at 63 k-points, spin-polarised): 49 to 67 s each on 16 vCPUs (AMD EPYC), summing to 2.8 min.", "Together these used 8.9 vCPU-hours."]}}